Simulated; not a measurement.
{"formula": "Mg3PN", "space_group": "Pnma", "property": "band gap under pressure", "method": {"name": "r²SCAN, from cells of slightly less and more volume with the shape and atoms relaxed, at 0 K", "program": "our DFT code", "known_error": "In our tests of r²SCAN on nine mostly stiff crystals without moments, the gap's dE/d ln V was on average 1.0 eV from the measured one and its dE/dP 7 meV per GPa, though a soft crystal's error per GPa can be many times that."}, "notes": ["The remaining notes are on the crystal's structure and ground state.", "The gap in r²SCAN is typically 20 to 30% too narrow, by our tests."], "caution": "Some of these results are doubtful; see the notes after them.", "values": {"gap_slope_with_pressure_meV_per_GPa": -2.8, "gap_slope_with_log_volume_eV": 0.27, "least_direct_gap_slope_with_log_volume_eV": 0.27, "hydrostatic_bulk_modulus_GPa": 95.8}, "structure": {"cell": {"a": 5.885, "b": 8.312, "c": 5.894}, "sites": [["Mg", "4c", 0.0122, 0.25, 0.0571], ["Mg", "8d", 0.2182, 0.0297, 0.7183], ["P", "4c", 0.4798, 0.25, 0.9976], ["N", "4a", 0, 0, 0]], "relaxed_in": "r²SCAN", "starting_structure": "a calculated one from the Alexandria database"}, "ground_state": {"method": "r²SCAN", "program": "our DFT code", "energy_above_hull_meV_per_atom": 0, "band_gap_eV": 2.05, "magnetic_order": "none"}, "notes_on_the_results": {"notes": ["With 2% less and more volume (steps of 0.02 in ln V), and the shape and atoms relaxed, the pressure changes by +1.99 and −1.84 GPa, which is a bulk modulus of 95.8 GPa. Each 1% of volume changes a by 0.37%, b by 0.31% and c by 0.32%.", "The r²SCAN gap changes by −8 meV when squeezed and by +3 meV when stretched, so dE/d ln V is 0.27 eV and dE/dP is −2.8 meV per GPa. The two sides differ, so that slope is rough.", "The gap stays direct, so the least direct gap has nearly the same slope.", "A slope of under 1 eV in the volume is within the method's error, so even its sign is unsure.", "The remaining notes are on the crystal's structure and ground state.", "Only estimates put some other structures of this formula higher, so one may still be lower. They rest on stored DFT results in ABINIT's r²SCAN and VASP's r²SCAN+rVV10, shifted by a fit to the scale of our DFT code's r²SCAN. Only the shift depends on structures that a learned potential relaxed."]}, "run_times": {"this_property": ["Our DFT code, r²SCAN relaxation in a fixed cell, 6 runs (20 atoms, 150 k-points): from 10 s (1 step) to 27 s (4 steps) on 16 vCPUs, summing to 1.9 min.", "Our DFT code, r²SCAN single point with band energies, 3 runs (20 atoms, 36 k-points, bands at 47 k-points): 8 to 11 s each on 16 vCPUs (Intel Xeon), summing to 29 s.", "Together these used 38 vCPU-minutes."]}}